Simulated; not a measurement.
{"material": "A free film of polar orthorhombic (Pca2₁) HfO2 with (110) faces, 8 layers of cations thick, at its crystal's own lattice, with 2 × (O replaced by 2 F) on each face of the cell", "series": ["A free film of polar orthorhombic (Pca2₁) HfO2 with (110) faces, 8 layers of cations thick, at its crystal's own lattice, with both faces ended alike. What changes is the ending.", "A free film of HfO2 with faces that come from the fluorite cube's {110}, 8 layers of cations thick, at its crystal's own lattice, with 2 × (O replaced by 2 F) on each face of the cell. What changes is the phase and its face.", "A free film of polar orthorhombic (Pca2₁) HfO2 with (110) faces, 8 layers of cations thick, at its crystal's own lattice, with n × (O replaced by 2 F) on each face of the cell. What changes is the number n.", "A free film of a compound in the phase polar orthorhombic (Pca2₁) with (110) faces, 8 layers of cations thick, at its crystal's own lattice, with 2 × (O replaced by 2 F) on each face of the cell. What changes is the compound."], "method": "Plane-wave PAW DFT in VASP 6.6.1, with static nuclei and a 600 eV cutoff, on a neutral periodic film of Hf16O28F8 with 14 Å of vacuum and a dipole correction. It was cut from the crystal's r²SCAN+rVV10 structure (indexed on a cell of 5.225, 5.015 and 5.038 Å at 90.0°, 90.0° and 90.0°), with a face of 5.038 × 7.242 Å at 90.0°. Energies are on a 2×1 k-mesh that is shifted off Γ. Levels are on a 2×2 one with Γ, which can miss a band's edge, and so are HSE06's energies, as differences from r²SCAN+rVV10's. One-shot HSE06 is HSE06's energy and levels on r²SCAN+rVV10's orbitals, without self-consistency. There is no vibrational energy, substrate or electrode. The learned potential PET-MAD, with an electrostatic term of ours, relaxed 1038 arrangements of a face on 3 cuts of the crystal, with the inside held, and then 58 whole films. With its steps, r²SCAN+rVV10 relaxed 1 structure. No larger cell was searched, and no other phase unless the film fell into it. Every atom was free, with no symmetry. The other functionals' values are single points on that structure and on its crystal's. By our own marks, a film keeps its phase if at most a twentieth of its middle layers' bonds break, as few are new, and as vectors they lie within 0.35 Å of the crystal's on average. A bond that moves by over 1.2 Å counts as broken.", "known_errors": ["We have no measured energy for this sort of ending.", "The crystals' ionisation energies in HSE06, one-shot or self-consistent, against 9 from photoemission on oxides and GaN: 7% off on average (our mark is 10%), and 3 are too large in size; the changes between them are 71% off (mark 50%), and 24 of 27 go the right way. This missed our marks.", "A search with twice the effort, from another seed, found a lower form, by over 0.02 J/m², in 3 of 34 films with an ending or moved ions that keep their phase. The largest gain was 0.09 J/m², or 8% of their mean surface energy.", "The records give the forms so found, but a film with no such start may have missed as much.", "In PBEsol, Quantum ESPRESSO's energies for each area differ from VASP's by 1.1% on average, in 82 of our bare films.", "On average over the 348 of our bare HfO2 films that had both, one-shot HSE06 differs from self-consistent HSE06 by 0.3% in the energy for each area, +0.05 eV (+0.6%) in the ionisation energy and +0.13 eV (+2.5%) in the gap.", "Another code, our DFT code, with its own PAW files, puts the polar, antipolar and tetragonal crystals' r²SCAN+rVV10 energies over the monoclinic's within 2.1 meV per cation of VASP's, and within 3.5%."], "thickness_at_the_crystal's_density_nm": 1.45, "r²SCAN+rVV10_phase": "Of the 78 bonds that its middle has as cut, it has broken 0, and it has made 0 new. As vectors they lie 0.09 Å from the crystal's. The coordination there is 6.7. So it keeps its phase.", "energies": {"about": "The film's energy over that of its crystal and the gases, for the area of its two faces, so it's their mean. The cell takes up 8 HF and gives off 4 H2O, as free molecules at 0 K.", "surface_energy_J_per_m2": {"r²SCAN+rVV10": -0.306, "r²SCAN": -0.519, "PBEsol": -0.405, "LDA": -0.377, "one-shot HSE06": -0.506}, "the_compound's_usual_phase": "monoclinic (P2₁/c)", "the_film's_energy_over_that_phase's_crystal_and_the_gases_meV_per_cation": {"r²SCAN+rVV10": -42.3, "r²SCAN": -85.9, "PBEsol": -55.2, "LDA": -58.9, "one-shot HSE06": -72.1}, "its_own_crystal's_part_of_that_meV_per_cation": {"r²SCAN+rVV10": 44.8, "r²SCAN": 61.7, "PBEsol": 60.0, "LDA": 48.6, "one-shot HSE06": 71.9}, "coverage": "5.48 × (O replaced by 2 F) per nm²", "energy_of_the_change_from_the_bare_film_eV": {"for": "each (O replaced by 2 F)", "r²SCAN+rVV10": -2.709, "r²SCAN": -2.666, "PBEsol": -2.376, "LDA": -2.562, "one-shot HSE06": -2.48, "methods_agree_on_the_sign": "yes"}}, "r²SCAN+rVV10_stress": {"about": "The film's stress beyond its crystal's, as the mean of its two faces. It's positive where a face would shrink, and x is along the cell's first axis.", "surface_stress_N_per_m": {"xx": -1.16, "yy": -1.1, "xy": -0.01}}, "r²SCAN+rVV10_polarisation": {"cations'_mean_shift_against_the_anions_along_x_y_and_the_normal_A": {"in_the_crystal": [-0.287, 0.0, 0.0], "in_the_film's_middle": [-0.263, 0.0, 0.0]}, "about_that_shift": "The film's is the crystal's, plus the mean change in each middle cation's offset from the centre of the 8 anions that are its nearest in the unstrained crystal.", "that_shift_in_the_middle_along_the_crystal's_as_percent_of_it": 91}, "levels_eV": {"the_top's_vacuum_over_the_bottom's": {"r²SCAN+rVV10": 0.01, "r²SCAN": 0.01, "PBEsol": 0.01, "LDA": 0.01}, "about_the_edges": "Against the vacuum beside each face. The film's own edges are its last filled and first empty levels, wherever in the film they lie. The crystal's edges are those of the bulk, placed by the mean potential at the middle layers' cations, so they leave out surface states and confinement.", "the_film's_own_edges": {"r²SCAN+rVV10": {"top": {"ionisation_energy": 9.76, "electron_affinity": 4.67}, "bottom": {"ionisation_energy": 9.76, "electron_affinity": 4.67}, "gap": 5.09}, "one-shot HSE06": {"top": {"ionisation_energy": 10.52, "electron_affinity": 4.17}, "bottom": {"ionisation_energy": 10.52, "electron_affinity": 4.17}, "gap": 6.35}}, "the_crystal's_edges": {"r²SCAN+rVV10": {"top": {"ionisation_energy": 9.73, "electron_affinity": 4.72}, "bottom": {"ionisation_energy": 9.73, "electron_affinity": 4.72}, "gap": 5.01}, "one-shot HSE06": {"top": {"ionisation_energy": 10.48, "electron_affinity": 4.21}, "bottom": {"ionisation_energy": 10.48, "electron_affinity": 4.21}, "gap": 6.27}}, "change_in_the_crystal's_ionisation_energy_from_the_bare_film_as_the_faces'_mean": {"r²SCAN+rVV10": 3.49, "one-shot HSE06": 3.49, "methods_agree_on_the_sign": "yes"}}, "r²SCAN+rVV10_structure": {"about": "Coordinations are Hoppe's effective ones, with their weighted bond lengths. An anion's charge is Bader's, with its hydrogens'. A face's anions are those down to 1.2 Å under its outer layer of cations.", "space_group_within_0.05_A": "P2_1", "its_cut_leaves_two_like_faces": true, "the_crystal": {"coordination": 6.8, "bond_A": 2.131, "bader_charge_e": 2.66, "anions": ["4 O on 3 cations at 2.10 Å, -1.32 e", "4 O on 4 cations at 2.17 Å, -1.34 e"]}, "layers_of_cations_from_the_top": {"coordination": [5.6, 6.6, 6.6, 6.7, 6.7, 6.6, 6.6, 5.6], "bond_A": [2.045, 2.111, 2.125, 2.126, 2.126, 2.125, 2.111, 2.044], "bader_charge_e": [2.7, 2.67, 2.66, 2.66, 2.66, 2.66, 2.67, 2.7]}, "spacings_between_them_A": [1.626, 2.019, 1.605, 2.028, 1.605, 2.019, 1.627], "their_changes_from_the_crystal's_percent": [3.6, -1.4, 2.2, -0.9, 2.2, -1.4, 3.6], "each_face's_anions_and_any_foreign_ones_inside": {"top": ["2 F on 1 cation at 1.89 Å, -0.66 e", "1 F on 2 cations at 2.13 Å, -0.75 e", "1 F on 3 cations at 2.26 Å, -0.77 e", "3 O on 3 cations at 2.07 Å, -1.30 e"], "bottom": ["2 F on 1 cation at 1.89 Å, -0.66 e", "1 F on 2 cations at 2.13 Å, -0.75 e", "1 F on 3 cations at 2.26 Å, -0.77 e", "3 O on 3 cations at 2.07 Å, -1.30 e"]}, "cell_A": [[5.038, 0.0, 0.0], [0.0, 7.242, 0.0], [0.0, 0.0, 30.2]], "fractional_positions": {"F": "0.8005 0.8143 0.7680; 0.6423 0.2526 0.7669; 0.4812 0.5395 0.7175; 0.1077 0.1344 0.7161; 0.6076 0.1108 0.2838; 0.9811 0.7053 0.2825; 0.1420 0.9920 0.2331; 0.3023 0.4307 0.2320", "Hf": "0.7513 0.2712 0.7075; 0.7646 0.7557 0.7073; 0.2401 0.5308 0.6552; 0.2638 0.0470 0.6519; 0.7533 0.2412 0.5890; 0.7419 0.7561 0.5844; 0.2452 0.0132 0.5355; 0.2441 0.5284 0.5317; 0.7441 0.7166 0.4683; 0.7451 0.2319 0.4645; 0.2421 0.4889 0.4156; 0.2534 0.0038 0.4110; 0.7639 0.1981 0.3481; 0.7401 0.7144 0.3448; 0.2648 0.4893 0.2926; 0.2514 0.9739 0.2925", "O": "0.9700 0.5057 0.7047; 0.6068 0.0084 0.6905; 0.1076 0.8084 0.6740; 0.5029 0.3072 0.6509; 0.5851 0.6910 0.6438; 0.0085 0.2696 0.6425; 0.5000 0.0117 0.5970; 0.0903 0.6023 0.5960; 0.0008 0.9810 0.5919; 0.5959 0.4852 0.5688; 0.1019 0.2807 0.5515; 0.4931 0.7810 0.5282; 0.6063 0.1593 0.5247; 0.9937 0.7605 0.5229; 0.4939 0.4846 0.4771; 0.1064 0.0858 0.4753; 0.9932 0.4640 0.4718; 0.6021 0.9644 0.4484; 0.0957 0.7599 0.4312; 0.5008 0.2641 0.4081; 0.5901 0.6429 0.4040; 0.9999 0.2333 0.4030; 0.5087 0.9755 0.3575; 0.0849 0.5539 0.3562; 0.0031 0.9378 0.3491; 0.6075 0.4367 0.3260; 0.1066 0.2367 0.3094; 0.4700 0.7394 0.2953"}}, "run_times": ["a crystal's r²SCAN+rVV10 relaxation in VASP, with steps from PET-MAD (12 atoms): 430 s on 8 vCPUs (AMD EPYC).", "a search of the faces with the learned potential PET-MAD, 8 runs (48 to 52 atoms): 126 to 259 s each on 16 vCPUs (AMD EPYC, Intel Xeon).", "a film's r²SCAN+rVV10 relaxation in VASP, with steps from PET-MAD, 2 runs (48 to 52 atoms): 386 to 416 s each on 16 vCPUs (AMD EPYC).", "relaxations with the learned potential PET-MAD, 7 runs (48 to 52 atoms): 26 to 71 s each on 8 vCPUs (AMD EPYC, Intel Xeon).", "a film's single points in VASP, in r²SCAN+rVV10, r²SCAN, PBEsol and the LDA, with Bader's charges by critic2, 2 runs (48 to 52 atoms): 582 to 598 s each on 16 vCPUs (AMD EPYC, Intel Xeon).", "a film's one-shot HSE06 single point in VASP, after one in r²SCAN+rVV10, 2 runs (48 to 52 atoms): 619 to 735 s each on 16 vCPUs (AMD EPYC).", "a crystal's single points in VASP, in r²SCAN+rVV10, r²SCAN, PBEsol and the LDA, with Bader's charges by critic2, 2 runs (12 atoms): 138 to 257 s each on 8 vCPUs (AMD EPYC, Intel Xeon).", "a crystal's one-shot HSE06 single point in VASP, after one in r²SCAN+rVV10, 3 runs (12 atoms): 124 to 135 s each on 8 vCPUs (AMD EPYC, Intel Xeon).", "a crystal's r²SCAN+rVV10 relaxation in VASP, with steps from PET-MAD (12 atoms): 473 s on 16 vCPUs (AMD EPYC).", "a crystal's single points in VASP, in r²SCAN+rVV10, r²SCAN, PBEsol and the LDA, with Bader's charges by critic2 (12 atoms): 176 s on 16 vCPUs (AMD EPYC).", "a film's HSE06 single point in VASP, after one in r²SCAN+rVV10 (48 atoms): 3,309 s on 32 vCPUs (Intel Xeon).", "a crystal's HSE06 single point in VASP, after one in r²SCAN+rVV10 (12 atoms): 1,012 s on 32 vCPUs (AMD EPYC).", "a molecule's r²SCAN+rVV10 relaxation in VASP, and its single points in the other functionals, 2 runs (2 to 3 atoms): 457 to 496 s each on 16 vCPUs (AMD EPYC)."]}